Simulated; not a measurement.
{"formula": "C8H12N6O4", "space_group": "P2_1/c", "property": "refractive index and optical absorption", "method": {"name": "r²SCAN+rVV10 by independent particles, moved to HSE06's gap, without excitons, local fields, phonons or spin–orbit coupling", "program": "dft", "known_error": "In our tests on three crystals of molecules or rare-gas atoms the refractive index was 6 to 9% too high, partly because their relaxed cells are denser than the measured ones."}, "notes": ["Local fields, which are strong in a molecule or a molecular ion, would lower the index most along its bonds, and can halve the birefringence, though they hardly changed a carbonate's.", "The onsets rest on HSE06's gap, which is too narrow in such crystals, and leave out excitons, which lower a real edge and so take back much of that error, or reverse it. In our two tests, that gap lay 0.3 and 0.4 eV above the measured edge of absorption.", "Coordinates of k are in the reciprocal axes of the conventional cell.", "The remaining notes are on the crystal's structure and ground state.", "In a crystal of molecules, the gap in r²SCAN+rVV10 was typically 35 to 45% narrower than by G₀W₀ in our tests."], "values": {"refractive_index_at_long_wavelengths": 1.62, "electronic_permittivity": 2.61, "refractive_index_at_589_nm": 1.63, "refractive_index_at_589_nm_by_polarisation": {"at 16° from c": 1.47, "at 36° from a": 1.71, "along b": 1.71}, "birefringence_at_long_wavelengths": 0.234, "birefringence_at_589_nm": 0.246, "abbe_number": 50, "onset_of_direct_absorption_at_1_per_μm_eV": 6.54, "onset_above_band_gap_eV": 0.06, "onset_of_direct_absorption_at_10_per_μm_eV": 6.76, "direct_absorption_at_589_nm_per_μm": 0, "efficiency_of_an_ideal_solar_cell_0.5_μm_thick_by_direct_absorption_percent": 0.0}, "structure": {"cell": {"a": 5.177, "b": 17.932, "c": 6.366, "beta": 110.11}, "sites": [["C", "4e", 0.1173, 0.2103, 0.1494], ["C", "4e", 0.1312, 0.0095, 0.5947], ["C", "4e", 0.2099, 0.6366, 0.5167], ["C", "4e", 0.3496, 0.5494, 0.1346], ["H", "4e", 0.0921, 0.0174, 0.7518], ["H", "4e", 0.1494, 0.6949, 0.9434], ["H", "4e", 0.2176, 0.0625, 0.5645], ["H", "4e", 0.3141, 0.2349, 0.2437], ["H", "4e", 0.2764, 0.0756, 0.1752], ["H", "4e", 0.3211, 0.5861, 0.5833], ["O", "4e", 0.3154, 0.6091, 0.0351], ["O", "4e", 0.4162, 0.0307, 0.2116], ["N", "4e", 0.0636, 0.1383, 0.1037], ["N", "4e", 0.1145, 0.7488, 0.4392], ["N", "4e", 0.3264, 0.7029, 0.5462]], "relaxed_in": "r²SCAN+rVV10", "starting_structure": "a measured one from the Crystallography Open Database"}, "ground_state": {"method": "r²SCAN+rVV10", "program": "dft", "energy_above_hull_meV_per_atom": 192, "magnetic_order": "none"}, "notes_on_the_results": {"notes": ["Every transition is moved up by 1.14 eV, which makes the least direct gap 6.47 eV, as in HSE06. That is also its band gap.", "The transition across r²SCAN+rVV10's least direct gap, at the zone-boundary point k = (0.5, 0, 0), is weak: its Kane energy 2|p|²/m is 0.03 eV, as a mean over polarisations. That is summed over the 2 transitions within about 0.03 eV of the lowest. The first transition at that point whose mean Kane energy is 1 eV or more lies 0.24 eV higher.", "Some polarisation reaches 1 per μm at 6.51 eV, and at 6.66 eV all of them do, a spread of 0.14 eV. The first polarisation lies nearly perpendicular to the bc plane and the last at 9° from c, 78° apart.", "Up to 13 eV, the mean ε₂, smoothed by 0.1 eV, has peaks of 1.9 at 7.1 eV, 4.4 at 8.2 eV, 2.1 at 9.2 eV and 1.3 at 10.4 eV."]}, "run_times": {"this_property": ["HSE06 single point with band energies (60 atoms, 10 k-points, bands at 6 k-points): 34 s on 16 vCPUs (Intel Xeon).", "r²SCAN+rVV10 single point with independent-particle optics (60 atoms, 48 k-points, 237 bands, k·p interpolation between the k-points): 1.8 min on 16 vCPUs (Intel Xeon).", "r²SCAN+rVV10 single point with independent-particle optics (60 atoms, 48 k-points, 1 k-point for the optics, 95 empty bands): 43 s on 16 vCPUs (Intel Xeon).", "Together these used 50 vCPU-minutes."]}}